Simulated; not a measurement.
{"formula": "Sr2CoReO6", "space_group": "R-3", "property": "lattice thermal conductivity", "of": {"temperature_K": 600}, "method": {"name": "the phonons' Boltzmann equation with three-phonon, four-phonon and isotope scattering but none by electrons or spins, and wave-like tunnelling between branches, on forces from r²SCAN+U", "program": "The DFT code, phono3py 4.13 and FourPhonon 1.3, with our own scripts for the force constants", "known_error": "Our test against measurement left out runs that failed such a check."}, "notes": ["The supercells' electrons are smeared by 0.2 eV, which weakens any anomaly that comes from the Fermi surface.", "Wavevectors q are in the reciprocal axes of the conventional cell.", "The values leave out spin–orbit coupling.", "The remaining notes are on the crystal's structure and ground state.", "The magnetic orders were compared without spin–orbit coupling, which is strong on Re, and can change which is lowest.", "r²SCAN+U can choose the wrong magnetic order, or give one to a crystal that really has none.", "With a U, an order of the d orbitals can distort a crystal far more than it really does."], "caution": "Some of these results are doubtful; see the notes after them.", "values": {"conductivity_W_per_m_K": null}, "structure": {"cell": {"a": 5.625, "c": 13.525}, "sites": [["Sr", "6c", 0, 0, 0.2504], ["Co", "3a", 0, 0, 0], ["Re", "3b", 0, 0, 0.5], ["O", "18f", 0.0135, 0.4615, 0.2465]], "relaxed_in": "r²SCAN+U (U = 2.3 eV on Co)", "starting_structure": "a measured one from the Crystallography Open Database"}, "ground_state": {"method": "r²SCAN+U", "program": "dft", "energy_above_hull_meV_per_atom": 0, "magnetic_order": "ferrimagnetic"}, "notes_on_the_results": {"notes": ["Those differ slightly, which adds to the error of any difference between the runs, and can by itself fail a check.", "The conductivity isn't settled, since the fitted force constants miss the cubic forces by 25.1%, where the limit is 25%. That is a failure of the fit, which in a magnet or a metal can come of the electrons changing their state as the atoms move.", "Its phonons' widths are on average 10.2% of their frequencies, where we trust this perturbation theory only up to 8%. The solution itself came to 1.32 W/(m K), as a mean over directions. That and the figures below may be far off, and count as no values. In our tests, crystals that were too anharmonic mostly came out at 0.4 to 0.9 times their measured conductivities, but CuI at 4 times. The force constants were fitted to the forces in 142 randomly displaced supercells, without the long-range forces of Born charges, which need a gap.", "By direction, the solution came to 1.29 W/(m K) in the plane of a and b, and 1.39 along c.", "The forces are those of the ferrimagnetic state that was calculated, at 0 K. Heat that the spins carry is left out, and so is their scattering of phonons. That scattering would lower the lattice's part, above all where the spins are disordered. In r²SCAN+U the crystal has no gap, or one of under 0.1 eV. Heat that electrons carry, which is most of a good metal's, is left out, and so is their scattering of phonons. In our test, InAs, InSb and black phosphorus, whose calculated gaps are under 0.1 eV, came within 13% of their measured conductivities. Cu, TiC and θ-TaN came within 15% of the lattice's part in published calculations that have that scattering, but W was 4 times as high. Al was about 2 to 3.5 times as high as published even without it. TiN, HfN, TaC and NbC, which were checked for their high values, were 4 to 9 times as high as published lattice parts.", "The heat capacity is 3.17 MJ/(m³ K). In displacements as large as classical thermal motion's, the cubic forces are 22% of the harmonic ones. The strongest bonds set that figure, which says little of a loosely held atom. Over all the modes, most of which carry little heat, the phonons' widths are on average 10.2% of their frequencies. Four-phonon collisions make 26% of the scattering of those that carry the heat.", "Half of the heat is carried by phonons below 109 cm⁻¹, and nine tenths below 554, in a spectrum that reaches 803 and whose widest gap runs from 666 to 721. Half is carried by free paths of over 0.63 nm, in modes that hold 9.5% of the heat capacity. Half is carried by phonons that are faster than 2.4 km/s, and half by those that live longer than 0.40 ps. These medians follow whichever modes still carry the heat, so more scattering can raise them.", "By frequency, in steps of 100 cm⁻¹ from zero, the shares of the heat are 48, 14, 5, 8, 8, 11 and 4%, with 2% above 700. By branch, counted from the lowest at each wavevector, the first 6 carry 14, 22, 8, 4, 2 and 1%, and the other 24 together 49%.", "These are the 8 modes with the largest shares of the heat on this mesh of 1,215 wavevectors, each with its number of equivalent wavevectors, its frequency, speed and lifetime, and their joint share: branch 2 at q = (1/9, 0, 0), ×6, 22 cm⁻¹, 3.0 km/s, 3.0 ps, 1.2%; branch 3 at q = (1/9, 0, 1/5), ×6, 52 cm⁻¹, 5.3 km/s, 1.0 ps, 1.1%; branch 3 at q = (0, 0, 1/5), ×2, 28 cm⁻¹, 5.7 km/s, 2.9 ps, 0.9%; branch 3 at q = (0, 0, 2/5), ×2, 56 cm⁻¹, 5.3 km/s, 3.0 ps, 0.8%; branch 2 at q = (1/9, 0, 1/5), ×6, 26 cm⁻¹, 3.0 km/s, 2.3 ps, 0.8%; branch 1 at q = (1/9, 0, 0), ×6, 18 cm⁻¹, 3.1 km/s, 1.6 ps, 0.7%; branch 3 at q = (1/9, 0, 2/5), ×6, 69 cm⁻¹, 5.0 km/s, 0.98 ps, 0.7%; branch 1 at q = (0, 1/9, 1/5), ×6, 26 cm⁻¹, 3.0 km/s, 2.0 ps, 0.7%. The modes nearest Γ also stand for the longer waves that the mesh misses, so their shares, and those of the lowest frequencies, depend on the mesh. The four-phonon rates are sampled at random, so the lifetime and share of a mode that is scattered mostly that way can be far off.", "It would be 28% higher without four-phonon scattering, the same with one isotope of each element, and 1% lower by relaxation times, which treat every collision as resisting the flow. Tunnelling between modes gives 44% of it, or 0.58 W/(m K), which is left out of the shares of the heat above. Our own correction for the longest sound waves, which phono3py's mesh samples poorly, gives 2% of the conductivity. In grains of 100 nm, whose walls scatter every phonon, it is 1.30 W/(m K), or 98% as much. That includes 0.58 W/(m K) of tunnelling, which was calculated again with the walls' scattering added to the modes' widths. Of the heat in those grains, tunnelling aside, half is carried below 113 cm⁻¹ and nine tenths below 556, and the lowest three branches carry 43%. With tunnelling, the conductivity within such a grain is 1.28 W/(m K) along a, 1.28 along b and 1.36 along c. Tunnelling isn't calculated again for the mean values without four-phonon scattering and with one isotope of each element, but is held at 0.58 W/(m K).", "By the fitted force constants, the lowest optical mode at Γ is 44 cm⁻¹, with 94% of its kinetic energy on O; and the lowest mode of the waves that double the cell, at q = (0, 1/2, 1), is 61 cm⁻¹, with 58% of its kinetic energy on O and 42% on Sr. A mode can be low because its atoms are heavy, so these shares needn't show which atom is held most loosely.", "At 600 K its phonons are strongly damped. Heat then also shifts their frequencies, which is left out, and can change the value by a third or more.", "A separate calculation of its harmonic spectrum, by frozen waves, found no imaginary mode at its own wavevectors.", "The remaining notes are on the crystal's structure and ground state.", "The crystal's relaxation began in space group I4/m with 10 atoms in the primitive cell, and didn't keep that symmetry.", "The lowest calculated mixture of competing phases rests on the fitted energy of Co, with which that metal's compounds are usually off by 0.1 eV for each of its atoms, and seldom by over 0.3. Alloys and other metal-rich compounds of Co are left out in r²SCAN+U, and one of them might lower the mixture.", "The crystal comes out as a metal with its U, which suits insulators: a U favours moments, and an order of charges or orbitals that would open a gap can be missed.", "Spin–orbit coupling takes the ground state's density of states at the Fermi level from 0.11 to 0.15 per eV per atom."]}, "run_times": {"this_property": ["Drawing of randomly displaced supercells: 2 s on 4 vCPUs (AMD EPYC).", "r²SCAN+U single point, 142 runs (spin-polarised): from 46 s (30 atoms, 50 k-points) to 10 min (50 atoms, 50 k-points) on 16 vCPUs, summing to 5.8 h.", "r²SCAN+U single point, with its SCF unconverged, 4 runs (spin-polarised): from 8.3 min (40 atoms, 45 k-points) to 3.3 h (50 atoms, 30 k-points) on 16 vCPUs (AMD EPYC), summing to 4.0 h.", "r²SCAN+U single point, 2 runs (spin-polarised): 18 min (40 atoms, 45 k-points) and 50 min (50 atoms, 30 k-points) on 16 vCPUs (AMD EPYC).", "r²SCAN+U single point, 2 runs (50 atoms, 50 k-points, spin-polarised): 29 min each on 32 vCPUs (AMD EPYC).", "phono3py and FourPhonon, phonon Boltzmann transport with three-phonon scattering and randomly sampled four-phonon processes, after a fit of force constants to given forces (10 atoms, 1,215 three-phonon q-points): 5.3 min on 16 vCPUs (AMD EPYC).", "Together these used 207 vCPU-hours."]}}